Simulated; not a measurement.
{"formula": "Sr3(SeO3)2Cl2", "space_group": "C2", "property": "band gap", "method": {"name": "HSE06, without phonons or spin–orbit coupling, but for the values that name the coupling", "program": "dft", "known_error": "In our tests on crystals other than halides to which it gave 4 to 6 eV, HSE06 missed 14 measured band gaps by 0.4 eV on average, nearly always too narrow, and 28 edges of absorption by as much, either way."}, "notes": ["HSE06's band edges were sought on its k-mesh, at points where the ground state's bands lie at or near their edges, and where its own levels pointed to a narrower gap. So a place that symmetry doesn't fix is usually taken from those bands, and is only rough.", "Coordinates of k are in the reciprocal axes of the conventional cell."], "structure": {"cell": {"a": 13.218, "b": 5.571, "c": 6.669, "beta": 96.27}, "sites": [["Sr", "2a", 0, 0, 0], ["Sr", "4c", 0.2133, 0.5418, 0.2142], ["Se", "4c", 0.0948, 0.5424, 0.7354], ["Cl", "4c", 0.1611, 0.0514, 0.3755], ["O", "4c", 0.0269, 0.5883, 0.2261], ["O", "4c", 0.1315, 0.2993, 0.8839], ["O", "4c", 0.1514, 0.7669, 0.8867]], "relaxed_in": "r²SCAN", "starting_structure": "a calculated one from the Materials Project"}, "values": {"band_gap_eV": 5.69, "gap_type": "direct", "valence_top_at": "near k = (0.99, 0.31, −0.5)", "conduction_bottom_at": "near k = (0.99, 0.31, −0.5)", "least_direct_gap_eV": 5.69, "band_gap_with_spin_orbit_eV": 5.68}, "ground_state": {"method": "r²SCAN", "program": "dft", "energy_above_hull_meV_per_atom": 0, "band_gap_eV": 4.7, "magnetic_order": "none"}, "notes_on_the_results": {"notes": ["The valence bands are as high at the zone-boundary point k = (0.5, 0.5, −0.5), to within 0.01 eV.", "The gap with spin–orbit coupling is HSE06's, less the 0.01 eV that the coupling takes from the gap in r²SCAN on this structure."]}, "run_times": {"this_property": ["HSE06 single point with band energies (13 atoms, 30 k-points, bands at 5 k-points): 12 s on 16 vCPUs (Intel Xeon 6975P-C).", "r²SCAN+SOC single point with band energies (13 atoms, 48 k-points, with a search for the band edges over many further k-points): 99 s on 16 vCPUs (Intel Xeon).", "Together these used 30 vCPU-minutes.", "Of these, the runs added for a study of the band edges with spin–orbit coupling (methods run: r²SCAN+SOC) used 26 vCPU-minutes.", "A calculation may also rest on runs that weren't added for it."]}}